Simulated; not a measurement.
{"formula": "NbV2Pt", "space_group": "Ama2", "property": "magnetic ground state among collinear orders", "method": {"name": "r²SCAN", "program": "dft", "known_error": "On metals of V to Ni other than oxides and halides in our tests, it told rightly whether a magnet has a net moment or is an antiferromagnet in 82 of 96, made strong magnets' net moments 14% too large on average, and gave moments to 13 of 22 that have no magnetic order. Its competing phases and elements may have used any of our builds. Put on one zero, their energies agreed within 0.13 meV per atom in nine of ten, but about one magnetic run in fifty ended in another state."}, "notes": ["The moments are spins alone, and a site's is that within a sphere whose radius is about 0.4 of its atom's shortest bond.", "A label such as V1 counts that element's sites, in the structure's order.", "The values with spin–orbit coupling rest on a further run, with no atom moved and the spins started along c. All the others leave it out.", "Plain r²SCAN's moments in the antiferromagnetic metals that we tested were about right where the measured ones are large, but 1 to 2 μB too high where those are about 2 μB or less. Plain r²SCAN also gives moments, small or large, to many metals that have no magnetic order."], "caution": "Some of these results are doubtful; see the notes after them.", "values": {"magnetic_order": "antiferromagnetic", "kind_of_order_is_decided_in_this_method": true, "net_moment_μB_per_formula_unit": 0.0, "site_moments_μB": {"V1": [1.29, -1.29]}, "with_spin_orbit": {"sizes_of_spin_moments_μB": {"V": {"from": 0.01, "to": 1.28}}}, "without_it_on_the_same_k_points": {"sizes_of_spin_moments_μB": {"V": {"from": 0.0, "to": 1.29}}}, "list_of_orders": [{"order": "the ground state's order (spins opposed in all of the V1–V1 pairs at 2.46 Å and none at 4.94 Å)", "energy_meV_per_magnetic_atom": -81}, {"order": "spins opposed in all of the V1–V1 pairs at 2.46 Å and all at 4.94 Å", "energy_meV_per_magnetic_atom": -36}, {"order": "spins opposed in half of the V1–V1 pairs at 2.46 Å, none of the V1–V2 pairs at 2.95 Å and half of the V1–V1 pairs at 4.94 Å", "energy_meV_per_magnetic_atom": -8.5}, {"order": "spins opposed in none of the V1–V1 pairs at 2.46 Å, all of the V1–V2 pairs at 2.95 Å and none of the V1–V1 pairs at 4.94 Å", "energy_meV_per_magnetic_atom": 0}]}, "structure": {"cell": {"a": 4.945, "b": 7.001, "c": 6.981}, "sites": [["Nb", "4b", 0.25, 0.1286, 0], ["V", "4a", 0, 0, 0.3812], ["V", "4b", 0.25, 0.3801, 0.2492], ["Pt", "4b", 0.25, 0.2468, 0.6257]], "relaxed_in": "r²SCAN", "starting_structure": "a calculated one from the Open Quantum Materials Database"}, "ground_state": {"method": "r²SCAN", "program": "dft", "energy_above_hull_meV_per_atom": 25}, "notes_on_the_results": {"notes": ["By their coarse meshes of k-points, the list's energies can be several meV off.", "Spins are opposed in all of the V1–V1 pairs at 2.47 Å. The spins form alternating (100) layers, 2.5 Å apart.", "This is the lowest state found from 11 collinear starts. The list's distances and energies, per magnetic atom, are from rougher runs with fewer k-points, on the structure relaxed from parallel spins. With the two compared states relaxed and with the full k-points, this state lies 82 meV per magnetic atom below the state that parallel spins led to. Some spins of a parallel start turned over by themselves, so there is no relaxed parallel state to compare with. The list leaves out further states, from −6.8 up. The atoms that count as magnetic here are half of the V."]}}